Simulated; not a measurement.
{"fragment": "HCl", "formula": "HCl", "covered_by": "H*, 6 in the cell, or 6.6 a nm²", "face": "CoAl(110)", "about": "Part of a network of reactions for the thermal atomic layer deposition of CoAl on itself. The slab was cut from the crystal at rev-vdW-DF2's lattice (a = 2.839 Å), and is 6.2 Å thick, with its lowest 50% of atoms held and Al and Co outermost. It's the face that NiAl and RhAl have lowest in rev-vdW-DF2, and its surface energy is 5% above that of CoAl's own lowest, (210), at the middle of the film's range of chemical potentials. In rev-vdW-DF2's tests of this slab with Cl, CO and an adatom, a finer k-mesh than the energies' moved an energy of adsorption by up to 0.02 eV (0.8%), a wider cell (where the site was the same) by 0.006 eV (0.3%), and more held layers by 0.04 eV (1.9%), where the percentages are of those energies' mean size. The clean slab has no moment in rev-vdW-DF2, but r²SCAN+rVV10 has a magnetic state that is 41 meV an atom lower, which isn't used.", "method": "Plane-wave PAW DFT in our DFT code. rev-vdW-DF2 made the structures and vibrations, from starts that learned potentials proposed, and r²SCAN+rVV10, optB88-vdW and RPBE are single points on those structures. optB88-vdW is close kin to rev-vdW-DF2, so their agreement shows little. RPBE has no dispersion, so it binds large fragments too weakly, to the slab and to each other. A star marks what is adsorbed. Energies are electronic, with no zero-point energy unless they say so. PET-MAD ran with D3 dispersion. The slab is Al32Co32, with its lowest 32 atoms held, in a cell of 0.91 nm² by 22.5 Å, with a dipole correction. Its k-mesh is 2×2 shifted for structures and 3×3 shifted for energies, which are extrapolated from a Gaussian smearing of 0.2 eV. Each energy had a search for lower electronic states. rev-vdW-DF2's also tested for a magnet, and the other methods have spin only where it found one. In a bond or a structure the slab's atoms are marked (s) and the layer's (l), and z is from the slab's highest atom under the layer alone. Atoms count as bonded within 1.22 times the sum of their covalent radii plus 0.1 Å, and hollows of different stacking aren't told apart. Wavenumbers are with the slab held still, so by the reduced mass the stretch of a bond to one of its atoms is too low, by up to about half where that atom is much the lighter. The layer is held still too, so the stretch of a heavy atom's bond to one of its light atoms can be several times too low. The layer's copies are spectators, and whatever the equation names is added to them. Every structure has that same count, which stay whole on the slab but are arranged anew, and its energy is taken against the layer alone, as its own search arranged it, which needn't be the lowest way. What is added can squeeze the spectators into the rest of a small cell, which can cost more than on a wide face at this coverage. Only a metal atom that is added, bare or in a complex, may bond to spectators, and not if one of its ligands is their like. Any other bond to one counts as another species, and so as another step. Whether such a layer would form, or last at a process's temperature, isn't tested here.", "the_layer_alone_in_rev-vdW-DF2": {"copies_by_their_bonds": {"H to 2 Co": 6}}, "known_errors": ["Against 9 binding energies of H, O and small molecules on Ru, Rh and Ir, derived from measurements, the mean absolute error was 0.33 eV (29% of the mean size) in rev-vdW-DF2, 0.49 (43%) in r²SCAN+rVV10, 0.33 (29%) in optB88-vdW and 0.29 (25%) in RPBE. In rev-vdW-DF2, all of them were too strong. RPBE's error is mostly that of NH₃ and two alkanes, which it binds too weakly or not at all. In rev-vdW-DF2, 7 differences between them of over 0.2 eV (0.61 on average) were 25% off, and 100% had the right sign. So rev-vdW-DF2 missed our pass mark (0.2 eV and 25%, with differences under 50% off and 85% right in sign). Trends between faces are barely tested. No measured case had a halogen, a precursor or a large ligand, or was on Mo or a compound.", "That check is of clean faces. Among spectators only two values were checked, water's binding among O on Ru and CO's barrier to burning among O on Rh (with 0.44 of a layer, against the measured 0.5), and the mean absolute error was 0.18 eV (20% of the mean size) in rev-vdW-DF2, 0.33 (37%) in r²SCAN+rVV10, 0.18 (21%) in optB88-vdW and 0.27 (30%) in RPBE. These are too few for a pass.", "A lower arrangement may exist. A fragment that is no step's reactant has seldom had such a start.", "Of 161 random states and tops on covered faces, a search twice as long from another seed found one lower by over 0.1 eV for 29 (18%), by 1.12 eV at most, and only a higher one for 25. It found one for 1 of the 2 that had none.", "In 14 random cases with no spin in the narrower cells, VASP's r²SCAN+rVV10 gave the saddles' heights over their two ends within 0.008 eV of this program's on average (1.0% of their mean size), and 0.04 eV at worst."], "search": "The learned potential PET-MAD relaxed 72 starts, and then 32 changes to the lowest. Some were set aside, as it broke up (12 starts). Another learned potential relaxed the lowest again. DFT relaxed 5 of the proposed structures.", "reaction": "HCl(g) → HCl*", "its_energy_eV": {"covered": {"rev-vdW-DF2": -0.27, "r²SCAN+rVV10": -0.28, "optB88-vdW": -0.3, "RPBE": -0.03, "range": "0.27 eV, 123% of their mean size (0.03 eV without RPBE)", "signs": "too near zero to tell"}, "clean": {"rev-vdW-DF2": -0.26, "r²SCAN+rVV10": -0.26, "optB88-vdW": -0.28, "RPBE": -0.01}}, "rise_from_the_clean_face_eV": {"rev-vdW-DF2": -0.01, "r²SCAN+rVV10": -0.02, "optB88-vdW": -0.02, "RPBE": -0.02, "range": "0.01 eV, of values near zero (0.01 eV without RPBE)", "signs": "too near zero to tell"}, "in_rev-vdW-DF2": {"bonded": "no bond to the slab", "bonded_on_the_clean_face": "no bond to the slab", "bonds_to_the_slab_Å": "none, and the nearest contact is 2.46 Å", "own_bonds_Å": {"Cl1–H2": 1.33}, "bader_charge_e": -0.11, "bader_charges_e": {"Cl1": -0.35, "H2": 0.24}, "work_function_eV": {"the_layer_alone": 4.85, "with_it": 5.37}, "wavenumbers_cm-1": "12 18 65 213 341 2345", "to_the_nearest_spectators_Å": ["H2–H(l) 2.67", "Cl1–H(l) 4.19", "Cl1–H(l) 4.57"], "structure_Å": "Cl1 0.00 0.00 3.43; H2 0.02 0.06 2.10; H(l) 1.51 1.90 0.88; H(l) -2.08 -2.59 0.88; H(l) 2.84 -2.50 0.88"}, "run_times": ["a search for a fragment's layers with the learned potential PET-MAD (85 atoms): 1,610 s on 16 vCPUs (AMD EPYC).", "anneals by molecular dynamics, and relaxations with a learned potential, and not DFT (70 atoms): 85 s on one shared H100.", "relaxations with a learned potential, and not DFT, 2 runs (70 to 72 atoms): 1 to 2 s each on one shared H100.", "rev-vdW-DF2 relaxation of a slab in our DFT code, 9 runs (70 to 72 atoms): 40 to 124 s each on 16 vCPUs (AMD EPYC, Intel Xeon).", "rev-vdW-DF2 single point on a slab in our DFT code, with a search for lower electronic states, 3 runs (70 to 72 atoms): 21 to 354 s each on 16 vCPUs (AMD EPYC, Intel Xeon).", "a search for a fragment's poses with the learned potential PET-MAD (66 atoms): 126 s on 16 vCPUs (AMD EPYC).", "a search for a fragment's poses among spectators with the learned potential PET-MAD (72 atoms): 325 s on 16 vCPUs (Intel Xeon).", "r²SCAN+rVV10 single point on a slab in our DFT code, with a search for lower electronic states, 2 runs (70 to 72 atoms): 87 to 95 s each on 16 vCPUs (AMD EPYC).", "optB88-vdW single point on a slab in our DFT code, with a search for lower electronic states, 2 runs (70 to 72 atoms): 24 to 32 s each on 16 vCPUs (AMD EPYC).", "RPBE single point on a slab in our DFT code, with a search for lower electronic states, 2 runs (70 to 72 atoms): 20 to 33 s each on 16 vCPUs (AMD EPYC).", "rev-vdW-DF2 force constants of an adsorbate by finite differences in our DFT code (72 atoms): 108 s on 16 vCPUs (AMD EPYC)."]}